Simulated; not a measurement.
{"material": "Fm-3m Ac(111) on C2/m TaAs₂(100)", "family": "joints between two conductors", "design": {"substrate": "TaAs2", "film": "Ac", "fit": 1}, "method": "One abrupt interface between two stoichiometric slabs in vacuum, at 0 K, with the film strained to the substrate. Indices are on the axes of each space group's standard setting. Each crystal was relaxed beforehand in r²SCAN+rVV10 in VASP. The learned potential PET-MAD ranked its faces and endings, and with D3 chose the arrangement, and but for magnetic metals and some other magnets set the film's thinning and inner displacements and each slab's far face, which DFT holds as they are. r²SCAN+rVV10 in our DFT code (PAW, 480 eV, dipole correction) relaxed up to 6 Å on each side of the interface, and the same atoms of each slab alone, for up to three pairs of endings. The values are those of the pair with the highest work of separation less the cost of its two cuts, which is the potential's less what the bare slabs gain in DFT.", "check_against_measurements": {"summary": "The works were compared with published values for 30 pairs. The 6 pairs of solid elements, whose values rest on estimated surface energies, were 0.27 J/m² off (root mean square), but the 24 of a metal on a carbide, nitride or boride, mostly measured as liquid drops and then raised by 28% (the median by which the solid metals' calculated surface energies exceed their liquids' measured surface tensions), were 1.3 J/m² too high on average, and their differences hardly beat predicting none (1.15 against 1.26 J/m²). The work functions of 41 faces, nearly all of elements, were 0.31 eV off, and 0.11 eV too low on average. Works between other compounds, and the distance, are unchecked. About a fifth of the library was added after this comparison: most of its magnets, ordered alloys and semimetals, every crystal of over 24 atoms, and those with Pr, Nd or a noble gas.", "properties": {"work of separation": {"bar": "missed, with an error in a change of 1.18 J/m², against a bar of 0.45 and 1.44 for predicting no change", "least_change_taken_as_resolved": "1.45 J/m²"}, "contact potential": {"bar": "missed, with an error in a change of 0.41 eV, against a bar of 0.30 and 0.82 for predicting no change", "least_change_taken_as_resolved": "0.45 eV"}}}, "warnings": ["Nothing tests how far the two crystals would react in time, or whether this interface could be grown. Other faces, endings or oxygen contents can give very different values."], "caution": "Some of these results are doubtful; see the notes after them.", "substrate": {"formula": "TaAs2", "space_group": "C2/m", "lattice_lengths_A": [9.348, 3.406, 7.78], "face": "(100)", "cells_in_the_ending": 1, "outer_planes_before_relaxing": "As, TaAs at 0.4 Å, TaAs at 2.1 Å, As at 2.5 Å", "on_the_relaxed_bare_face": "each element's outermost atom lies at a depth of 0.0 Å for As and 0.7 Å for Ta", "bare_work_function_eV": 4.98}, "film": {"formula": "Ac", "space_group": "Fm-3m", "lattice_lengths_A": [5.657, 5.657, 5.657], "face": "(111)", "cells_in_the_ending": 1, "outer_planes_before_relaxing": "Ac, Ac at 3.3 Å", "note": "The lattice lengths are the unstrained crystal's, and the bare levels the strained film's.", "bare_work_function_eV": 3.18}, "fit": "4 cells of Ac(111) on 2 of TaAs₂(100), with [1-21] along [010], in 53.0 Å² and 52 atoms; the film is strained by −1.7% and −2.8% in the plane and +1.0% along its normal", "values": {"work_of_separation_J_per_m2": 2.45, "shortest_distance_across_A": 2.84, "contact_potential_eV": -1.8}, "standard_errors": {}, "definitions": {"work_of_separation_J_per_m2": "The energy to part the interface into two relaxed slabs, with the film still strained.", "shortest_distance_across_A": "The shortest distance between an atom of the substrate and one of the film.", "contact_potential_eV": "The film's work function less the substrate's, on the bare faces that join."}, "search": ["the learned potential PET-MAD, with D3's dispersion, relaxed 32 placings, and has a work of separation of 2.71 J/m² for this one", "TaAs₂ ends, before relaxing and in one cell of its face, in As, TaAs at 0.4 Å, TaAs at 2.1 Å, As at 2.5 Å"], "other_endings": [], "bonding": "shortest distance across 2.84 Å (Ac–As, the film's atom first); contacts within 1.17 times their covalent radii and 0.7 Å of both atoms' shortest: Ac–As 13.2 per nm² at 2.84–3.42 Å, Ac–Ta 3.8 per nm² at 3.34–3.42 Å", "structure": {"cell_A": [[6.812, 0.0, 0.0], [0.0, 7.78, 0.0], [0.0, 0.0, 35.84]], "symbols": "As As Ta Ta As As As As Ta Ta As As As As Ta Ta As As As As Ta Ta As As As As Ta Ta As As As As Ta Ta As As Ac Ac Ac Ac Ac Ac Ac Ac Ac Ac Ac Ac Ac Ac Ac Ac", "substrate_atoms": 36, "positions_from_the_learned_potential_A": [[3.41, 5.87, 6.72], [1.71, 2.58, 7.0], [1.71, 7.7, 7.31], [0.0, 3.84, 8.63], [3.41, 1.18, 8.83], [1.71, 5.9, 9.23], [1.71, 3.36, 10.7], [3.41, 0.31, 11.14], [3.41, 5.42, 11.25], [1.7, 1.54, 12.73], [1.7, 6.63, 12.88], [3.4, 3.59, 13.27], [3.38, 1.03, 14.77], [1.71, 5.75, 15.14], [1.7, 3.11, 15.38], [0.06, 6.9, 16.71], [3.51, 4.2, 17.1], [1.71, 1.21, 17.29], [0.0, 5.87, 6.72], [5.11, 2.58, 7.0], [5.11, 7.7, 7.31], [3.41, 3.84, 8.63], [0.0, 1.18, 8.83], [5.11, 5.9, 9.23], [5.11, 3.36, 10.7], [0.0, 0.31, 11.14], [0.0, 5.42, 11.25], [5.11, 1.52, 12.74], [5.11, 6.63, 12.88], [0.0, 3.59, 13.28], [0.03, 1.03, 14.77], [5.1, 5.78, 15.13], [5.1, 3.1, 15.29], [3.35, 6.92, 16.73], [6.68, 4.19, 17.08], [5.13, 0.92, 16.94], [4.47, 4.97, 29.12], [5.65, 6.9, 26.01], [6.76, 4.95, 22.81], [5.08, 5.92, 19.41], [4.47, 1.08, 29.12], [5.65, 3.01, 26.01], [6.71, 1.08, 22.86], [4.95, 2.17, 19.5], [1.06, 6.92, 29.12], [2.24, 1.07, 26.01], [3.43, 6.85, 22.87], [1.63, 7.71, 19.92], [1.06, 3.03, 29.12], [2.24, 4.96, 26.01], [3.32, 2.98, 22.81], [1.64, 3.98, 19.42]], "relaxed_positions_A": [[3.41, 5.87, 6.72], [1.71, 2.58, 7.0], [1.71, 7.7, 7.31], [0.0, 3.84, 8.63], [3.41, 1.18, 8.83], [1.71, 5.9, 9.23], [1.71, 3.36, 10.7], [3.41, 0.31, 11.14], [3.41, 5.42, 11.25], [1.71, 1.53, 12.75], [1.71, 6.64, 12.88], [3.4, 3.58, 13.27], [3.39, 1.05, 14.81], [1.71, 5.74, 15.13], [1.7, 3.11, 15.4], [0.1, 6.92, 16.75], [3.51, 4.21, 17.11], [1.74, 1.29, 17.39], [0.0, 5.87, 6.72], [5.11, 2.58, 7.0], [5.11, 7.7, 7.31], [3.41, 3.84, 8.63], [0.0, 1.18, 8.83], [5.11, 5.9, 9.23], [5.11, 3.36, 10.7], [0.0, 0.31, 11.14], [0.0, 5.42, 11.25], [5.11, 1.52, 12.76], [5.11, 6.62, 12.9], [0.01, 3.58, 13.28], [0.03, 1.05, 14.81], [5.11, 5.75, 15.19], [5.11, 3.09, 15.31], [3.32, 6.94, 16.75], [6.66, 4.2, 17.11], [5.14, 0.9, 17.03], [4.52, 4.96, 29.46], [5.7, 6.9, 26.35], [6.67, 4.91, 22.99], [5.03, 5.91, 19.42], [4.52, 1.07, 29.46], [5.7, 3.01, 26.35], [6.63, 1.06, 23.07], [4.97, 2.13, 19.59], [1.12, 6.91, 29.46], [2.3, 1.06, 26.35], [3.37, 6.82, 23.07], [1.62, 7.77, 20.03], [1.12, 3.02, 29.46], [2.3, 4.95, 26.35], [3.31, 2.97, 23.06], [1.65, 4.0, 19.47]], "largest_force_eV_per_A": 0.077}, "notes_on_the_results": {"warnings": ["TaAs₂ has few states at its Fermi level, which its faces, strain or doping can therefore move, and it's calculated without spin–orbit coupling.", "Alone, the slab of Ac has rearranged, moving an atom of Ac by 2.2 Å. Its bare levels are that slab's, and the work is measured against it."]}, "run_times": ["structure search with the learned potential PET-MAD and D3 (52 atoms): 123 s on 16 vCPUs (AMD EPYC).", "r²SCAN+rVV10 relaxation of a slab in our DFT code, 2 runs (16 to 52 atoms): 119 to 484 s each on 16 vCPUs (AMD EPYC, Intel Xeon).", "r²SCAN+rVV10 single point of a slab in our DFT code (52 atoms): 383 s on 60 vCPUs (AMD EPYC).", "r²SCAN+rVV10 relaxation of a slab in our DFT code (36 atoms): 52 s on 16 vCPUs (AMD EPYC).", "r²SCAN+rVV10 single point of a slab in our DFT code (36 atoms): 270 s on 16 vCPUs (Intel Xeon).", "r²SCAN+rVV10 single point of a slab in our DFT code (16 atoms): 174 s on 16 vCPUs (AMD EPYC).", "a step, with no result as it stopped with an error, 2 runs: 3 s each on 16 vCPUs (AMD EPYC)."]}